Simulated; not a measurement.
{"formula": "BiZn2O2(PO4)", "space_group": "Pnma", "property": "barrier to an ion's migration", "of": {"ion": "Zn", "charge": 2, "mechanism": "interstitial", "path": "the easiest that leads in all three directions"}, "method": {"name": "r²SCAN in a supercell, on paths from nudged elastic bands in the learned potential PET-MAD", "program": "The DFT code, with UPET 0.3.1 and ASE 3.30 for the paths", "known_error": "For insulators' own interstitials we have compared only four barriers with measurements, and plain r²SCAN was 0.2 to 0.4 eV too low for F in three fluorites, and 0.06 for Ag in AgBr."}, "notes": ["The barrier is the least energy, above the lowest form of one isolated interstitial, at which the hops that were found join into one network in three directions. The energy to make the interstitial, its binding to other defects, and zero-point motion are left out.", "The supercell has 80 atoms and repeats every 9.4 Å, with the crystal's lattice held. The interstitial is made by adding Zn²⁺, against a uniform background charge, so no polaron goes with it.", "The potential's own figures and the hops' lengths come from structures that the learned potential PET-MAD relaxed and DFT didn't. The potential was trained on r²SCAN, and has no notion of charge.", "The limiting hop is that of DFT's path, and needn't be the one that sets the potential's own barrier.", "Within one search, any second potential only recalculates the energies, with no atom moved, and its figures aren't given here.", "An element's sites are numbered in the order in which the structure lists them.", "The search follows a limited number of forms and hops, and can miss a lower path.", "Fixed settings of the search for hops, unless a run says otherwise: BFGS relaxes the defect's forms to 0.015 eV/Å or for 150 steps, whichever comes first. Each hop is first relaxed halfway along, in up to 5 of the roomiest ways past the atoms in between. Only hops that may bear on a barrier, and a few more, get a band, by one of those ways. Another way gets one only if its middle lies below that band's top, so a lower way can be missed. A band starts with 5 to 9 images between its ends, and has springs of 1 eV/Å² and the improved tangent. FIRE moves it to 0.3 eV/Å or for 25 steps, and then, with its top image climbing and looser limits for the others, to 0.04 eV/Å or for 80 steps. A band that passes a resting place is split there. A top image that hasn't settled is then moved on its own, by BFGS. A hop is given up if its ends relax to other places, if over 0.12 eV/Å is left on its top image, or if an atom jumps over 2.2 Å between images. In a larger cell BFGS relaxes each form and saddle to 0.01 eV/Å or for 110 steps, with a saddle kept from moving along its unstable mode, or along its band if none is found. It counts as lost there if its fastest atom's distance to one of its 4 nearest neighbours changes by over 0.3 Å. Any band still running 120 minutes into the search is stopped, and so is any relaxation at 180 minutes.", "Fixed settings of the denser bands in PET-MAD: up to 12 hops that still have no saddle, and may decide the easiest path or the barrier that was asked for, get such bands from two starts, and keep the lower. Those have 7 to 35 images between their ends, whatever number the run has set, and springs of 5 eV/Å². FIRE moves them whole for up to 250 steps, and only then do their top images climb, by BFGS. They are given up 220 minutes into the search, and in this potential the search's other two limits on time are 180 minutes longer than usual.", "Fixed settings of DFT's correction of a hop: it takes up to 10 quasi-Newton steps, which start from the potential's force constants and move no atom over 0.2 Å. They end once the next is predicted to change the energy by under 0.02 eV, or 0.06 after the last that is allowed, and that change is added. A saddle whose first forces reach 0.15 eV/Å (rms) is also tested by a step off it, if any step is left.", "The values leave out spin–orbit coupling.", "The remaining notes are on the crystal's structure and ground state.", "With spin–orbit coupling a gap in r²SCAN is usually too narrow, so it needn't be nearer the real one than the gap without."], "caution": "Some of these results are doubtful; see the notes after them.", "structure": {"cell": {"a": 11.909, "b": 5.282, "c": 7.805}, "sites": [["Bi", "4c", 0.0994, 0.25, 0.0137], ["Zn", "4c", 0.3983, 0.25, 0.1938], ["Zn", "4c", 0.4083, 0.25, 0.7996], ["P", "4c", 0.1984, 0.25, 0.4744], ["O", "4c", 0.2449, 0.25, 0.2907], ["O", "4c", 0.293, 0.25, 0.6062], ["O", "8d", 0.0057, 0.5027, 0.8277], ["O", "8d", 0.1259, 0.0067, 0.494]], "relaxed_in": "r²SCAN", "starting_structure": "a calculated one from the Materials Project"}, "values": {"barrier_in_all_three_directions_eV": 0.68, "hops_calculated_in_DFT": [{"between": "form A and form C", "atoms_move_by_Å": [1.78, 1.45, 1.2], "saddle_above_the_lowest_form_eV": 0.5}, {"between": "form A and form B", "atoms_move_by_Å": [3.0, 1.49, 1.2], "saddle_above_the_lowest_form_eV": 0.54}, {"between": "form B and form C", "atoms_move_by_Å": [2.15, 1.49, 1.45], "saddle_above_the_lowest_form_eV": 0.54}, {"between": "form A and form C", "atoms_move_by_Å": [2.04, 1.45, 1.2], "saddle_above_the_lowest_form_eV": 0.54}, {"between": "form A and form A", "atoms_move_by_Å": [2.75, 1.2, 1.2], "saddle_above_the_lowest_form_eV": 0.54}, {"between": "form C and form D", "length_Å": 1.23, "saddle_above_the_lowest_form_eV": 0.62}, {"between": "form A and form D", "atoms_move_by_Å": [2.12, 1.42, 1.2], "saddle_above_the_lowest_form_eV": 0.62}, {"between": "form A and form D", "atoms_move_by_Å": [2.24, 1.39, 1.22], "saddle_above_the_lowest_form_eV": 0.68}, {"between": "form B and form C", "atoms_move_by_Å": [2.02, 1.22, 1.2], "saddle_above_the_lowest_form_eV": 0.68}, {"between": "form A and form C", "atoms_move_by_Å": [2.22, 1.39, 1.22], "saddle_above_the_lowest_form_eV": 0.68}, {"between": "form B and form D", "atoms_move_by_Å": [2.55, 1.22, 1.2], "saddle_above_the_lowest_form_eV": 0.68}], "energy_above_the_lowest_form_eV": {"form A": 0.0, "form B": 0.13, "form C": 0.19, "form D": 0.62}, "neighbours_of_the_ion_that_moves_farthest": {"at_the_limiting_saddle": "2 O at 1.88 to 1.94 Å, 2 more O at 2.30 to 2.40 Å and 2 P at 2.63 to 2.74 Å", "nearest_other_atom_there": "O at 2.64 Å", "nearest_O_there_had_they_not_moved": "1.81 to 1.87 Å"}, "by_the_learned_potential_alone": {"barrier_in_all_three_directions_without_size_correction_eV": null, "energies_along_the_limiting_hop_without_size_correction_eV": [0.01, 0.1, 0.25, 0.66, 0.37, 0.24, 0.11], "limiting_hop_bows_by_Å": 0.7}}, "ground_state": {"method": "r²SCAN", "program": "dft", "energy_above_hull_meV_per_atom": 11, "magnetic_order": "none"}, "notes_on_the_results": {"notes": ["As the potential relaxes it in this supercell, without DFT, the interstitial can rest in several forms. Form A is a pair of Zn atoms 2.49 Å apart, in place of one on a site of Zn2. Form B, which is 0.03 eV higher, is a pair of Zn atoms 2.59 Å apart, in place of one on a site of Zn2. Form C, which is 0.17 eV higher, is a pair of Zn atoms 2.56 Å apart, in place of one on a site of Zn1. Form D, which is 0.47 eV higher, is a pair of Zn atoms 2.54 Å apart, in place of one on a site of Zn1.", "The barrier isn't corrected for the strain between the defect and its periodic copies, which is often worth 0.1 eV. The potential's correction, from a cell of 320 atoms (15.9 Å), wasn't applied, since its energies shift there against each other by up to 0.46 eV, which is more than strain would explain, so the cell's size may matter more than usual. The potential's own barrier is about the same in both cells, at 0.70 and 0.70 eV.", "On the potential's interstitial and saddle, r²SCAN found forces of 0.15 eV/Å (rms). Relaxing them in r²SCAN moved atoms by up to 0.23 Å. That took 1 step for the interstitial and 2 steps for the saddle.", "Of 42 candidate hops, the potential has a finished band for 31. The search dropped 6 of the 42 beforehand, for lying over about 5 eV halfway or for sliding to another resting place. With no correction for the cell's size, it has the limiting hop's top at 0.66 eV. The lowest hops that this calculation left to the potential are one from form A to form B, of 0.95 Å along ⟨121⟩, with its top at 0.09 eV; one from form D to form D, of 0.77 Å along b, at 0.51 eV; one from form B to form D, in which 3 atoms move together, by 2.20, 1.49 and 1.42 Å, at 0.70 eV. Those with no finished band include one from form A to form D, in which 3 atoms move, by 2.12, 1.42 and 1.20 Å, whose roughly relaxed middle lies at 0.69 eV.", "The easiest path, which crosses the crystal along b, takes 0.53 eV, by a calculation that rests partly on structures which only the potential relaxed.", "The potential's own barrier has no value, since the interstitial's forms shift against each other by 0.46 eV between supercells of 80 and 320 atoms. Taken as they stand, its energies give 0.70 eV in this supercell.", "The remaining notes are on the crystal's structure and ground state.", "The ground state's band edges weren't searched for again with spin–orbit coupling, so its gap with that may be too wide.", "Without spin–orbit coupling, a wide gap in r²SCAN of an oxide of Bi is typically within about 10% of the measured edge of absorption."]}, "run_times": {"this_property": ["The learned potential PET-MAD, relaxations and nudged elastic bands for an interstitial's hops, then single points of the smaller cell in PET-OMat (81 atoms, at least 31 paths, minima and saddles relaxed again with 321 atoms): 2.2 h on 16 vCPUs (Intel Xeon).", "The learned potential PET-MAD, finite-difference Hessian to precondition DFT's steps, 15 runs (81 atoms): 70 s to 1.8 min each on 4 vCPUs (AMD EPYC), summing to 24 min.", "r²SCAN single point, 42 runs (81 atoms, 1 k-point, charged cell): 17 to 25 s each on 4 vCPUs, summing to 15 min.", "Together these used 38 vCPU-hours."]}}